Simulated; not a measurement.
{"formula": "HfMn2Pt9", "space_group": "P4/mmm", "property": "magnetic ground state among collinear orders", "method": {"name": "r²SCAN", "program": "dft", "known_error": "On metals of V to Ni other than oxides and halides in our tests, it told rightly whether a magnet has a net moment or is an antiferromagnet in 82 of 96, made strong magnets' net moments 14% too large on average, and gave moments to 13 of 22 that have no magnetic order. Its competing phases and elements may have used any of our builds. Put on one zero, their energies agreed within 0.13 meV per atom in nine of ten, but about one magnetic run in fifty ended in another state."}, "notes": ["The moments are spins alone, and a site's is that within a sphere whose radius is about 0.4 of its atom's shortest bond.", "A label such as Pt1 counts that element's sites, in the structure's order.", "The values with spin–orbit coupling rest on a further run, with no atom moved and the spins started along c. All the others leave it out.", "The polarisation is averaged over about 0.1 eV.", "Moments that are too large can reverse the polarisation's sign, as they do in iron.", "In our tests r²SCAN made most magnetic metals' net moments too large, a few by over half. A weak moment can be several times too large, and even a large one may not be real."], "caution": "Some of these results are doubtful; see the notes after them.", "structure": {"cell": {"a": 3.948, "c": 11.817}, "sites": [["Hf", "1a", 0, 0, 0], ["Mn", "2g", 0, 0, 0.3385], ["Pt", "1c", 0.5, 0.5, 0], ["Pt", "2e", 0, 0.5, 0.5], ["Pt", "2h", 0.5, 0.5, 0.3348], ["Pt", "4i", 0, 0.5, 0.17]], "relaxed_in": "r²SCAN", "starting_structure": "a calculated one from the Alexandria database"}, "values": {"magnetic_order": "ferromagnetic", "kind_of_order_is_decided_in_this_method": true, "net_moment_μB_per_formula_unit": 9.36, "magnetisation_T": 0.59, "site_moments_μB": {"Mn": 4.11, "Pt1": 0.04, "Pt2": 0.23, "Pt3": 0.19, "Pt4": 0.11}, "spin_polarisation_at_fermi_level_percent": 25, "with_spin_orbit": {"sizes_of_spin_moments_μB": {"Mn": 4.09, "Pt": {"from": 0.05, "to": 0.22}}, "net_spin_moment_μB_per_formula_unit": 9.33}, "without_it_on_the_same_k_points": {"sizes_of_spin_moments_μB": {"Mn": 4.1, "Pt": {"from": 0.05, "to": 0.23}}, "net_spin_moment_μB_per_formula_unit": 9.36}, "list_of_orders": [{"order": "parallel spins", "energy_meV_per_magnetic_atom": 0}, {"order": "spins opposed in none of the Mn–Mn pairs at 3.82 Å, none at 3.95 Å and all at 8.00 Å", "energy_meV_per_magnetic_atom": 17.7}, {"order": "spins opposed in all of the Mn–Mn pairs at 3.82 Å, none at 3.95 Å and none at 8.00 Å", "energy_meV_per_magnetic_atom": 18.2}, {"order": "spins opposed in all of the Mn–Mn pairs at 3.82 Å, none at 3.95 Å and all at 8.00 Å", "energy_meV_per_magnetic_atom": 28}]}, "ground_state": {"method": "r²SCAN", "program": "dft", "energy_above_hull_meV_per_atom": 8}, "notes_on_the_results": {"notes": ["By their coarse meshes of k-points, the list's energies can be several meV off.", "This is the lowest state found from 13 collinear starts. The list's distances and energies, per Mn, are from rougher runs with fewer k-points, on the structure relaxed from parallel spins. With the two compared states relaxed and with the full k-points, the best other state lies 13.7 meV per Mn higher. The list leaves out further states, from +34 up."]}}